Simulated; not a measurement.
{"formula": "Cd4BeS5", "space_group": "I-4", "property": "Seebeck coefficient against doping and temperature", "of": {"carriers": "holes"}, "method": {"name": "Boltzmann equation at a constant relaxation time, on HSE06's bands with spin–orbit coupling, as our own script fitted them to its levels and r²SCAN's", "program": "The DFT code and BoltzTraP2 26.3.1"}, "notes": ["BoltzTraP2 interpolated the bands from 169 k-points that symmetry leaves distinct, and misses further points near the edges by about 2 meV.", "Each mass is that of one parabolic band with as many holes and the same conductivity or Seebeck coefficient.", "The values without an axis are for grains of all orientations side by side.", "While one sign of carrier conducts, the coefficient depends on how the relaxation time changes with energy, and not on its length. The second set of values has scattering in proportion to the density of states, which in doped crystals missed measurements by more, nearly always falling short, and sometimes had the wrong sign.", "The highest power factor is sought among the dopings of 10¹⁷ to 10²¹ per cm³ that give the coefficient the carriers' own sign, and leave the Fermi level within 0.5 eV of the gap.", "Doping only moves the Fermi level in the static crystal's bands, which is crude at 10²¹ per cm³. Phonon drag and polarons are left out, and whether the crystal can be so doped or so heated isn't calculated.", "The remaining notes are on the crystal's structure and ground state.", "The gap in r²SCAN is typically 20 to 30% too narrow, by our tests."], "caution": "Some of these results are doubtful; see the notes after them.", "values": {"net_doping_per_cm3": [1e+18, 1e+19, 1e+20, 1e+21], "seebeck_coefficient_microvolt_per_K": {"300 K": [589, 392, 210, 75], "600 K": [696, 498, 304, 129], "900 K": [748, 550, 353, 165]}, "seebeck_coefficient_with_scattering_by_density_of_states_microvolt_per_K": {"300 K": [498, 304, 137, 43], "600 K": [618, 421, 232, 80], "900 K": [680, 482, 288, 113]}, "seebeck_coefficient_by_axis_microvolt_per_K": {"a": {"300 K": [588, 391, 209, 76], "600 K": [696, 498, 304, 129], "900 K": [748, 550, 353, 166]}, "c": {"300 K": [591, 395, 211, 75], "600 K": [697, 499, 304, 130], "900 K": [748, 549, 352, 164]}}, "conductivity_over_relaxation_time_1e18_per_ohm_m_s": {"300 K": [0.028, 0.28, 2.8, 26], "600 K": [0.026, 0.26, 2.6, 25], "900 K": [0.024, 0.24, 2.4, 22]}, "conductivity_over_relaxation_time_by_axis_1e18_per_ohm_m_s": {"a": {"300 K": [0.029, 0.29, 2.8, 27], "600 K": [0.027, 0.27, 2.7, 25], "900 K": [0.025, 0.25, 2.5, 23]}, "c": {"300 K": [0.026, 0.26, 2.6, 25], "600 K": [0.025, 0.25, 2.4, 23], "900 K": [0.022, 0.22, 2.2, 21]}}, "fermi_level_below_the_valence_band_top_eV": {"300 K": [-0.1, -0.04, 0.03, 0.16], "600 K": [-0.27, -0.15, -0.03, 0.14], "900 K": [-0.47, -0.29, -0.11, 0.11]}, "conductivity_mass_in_electron_masses": {"300 K": [1.0, 1.0, 1.0, 1.1], "600 K": [1.1, 1.1, 1.1, 1.1], "900 K": [1.2, 1.2, 1.2, 1.3]}, "seebeck_mass_in_electron_masses": {"300 K": [2.1, 2.1, 2.2, 2.6], "600 K": [2.4, 2.4, 2.4, 2.5], "900 K": [2.4, 2.4, 2.4, 2.3]}, "highest_power_factor_over_relaxation_time_1e10_W_per_m_K2_s": {"300 K": 16, "600 K": 42, "900 K": 61}, "doping_at_that_power_factor_per_cm3": {"300 K": 5e+20, "600 K": 8e+20, "900 K": 1e+21}, "seebeck_coefficient_at_that_power_factor_microvolt_per_K": {"300 K": 110, "600 K": 148, "900 K": 168}, "gap_of_these_bands_eV": 2.57}, "structure": {"cell": {"a": 8.922, "c": 5.691}, "sites": [["Cd", "8g", 0.1045, 0.2902, 0.4999], ["Be", "2a", 0, 0, 0], ["S", "2c", 0, 0.5, 0.25], ["S", "8g", 0.0837, 0.8217, 0.786]], "relaxed_in": "r²SCAN", "starting_structure": "a calculated one, made by putting other elements into a structure from the Materials Project or the Crystallography Open Database and relaxing it with the learned potential PET-OMat"}, "ground_state": {"method": "r²SCAN", "program": "dft", "energy_above_hull_meV_per_atom": 25, "magnetic_order": "none"}, "notes_on_the_results": {"notes": ["The bands are r²SCAN's, corrected by a fit to HSE06's own levels at 36 k-points. Near the edges the fit misses a point that is left out of it by about 3 meV, on average.", "The bands have a gap of 2.57 eV, against a gap of 2.02 eV in r²SCAN with spin–orbit coupling.", "Within 0.3 eV of their top, the valence bands have maxima at Γ (one valley, shared by 2 bands) and at Γ (one valley, 0.08 eV lower)."], "on_the_method": {"known_error": "In our only tests with gaps over 1 eV in r²SCAN, on three oxides and TiCoSb, whose gaps reach 2.2 eV, it fell short of all 14 measured coefficients, typically by a third."}}, "run_times": {"this_property": ["r²SCAN+SOC single point with band energies, 5 runs (10 atoms, 45 k-points): from 10 s (bands at 6 k-points) to 40 s (bands at 81 k-points) on 16 vCPUs (AMD EPYC), summing to 1.9 min.", "Gaussian-process model of a hybrid's correction to the bands, 3 runs: 2 to 3 s each on 4 vCPUs (Intel Xeon), summing to 7 s.", "HSE06+SOC single point with band energies, 2 runs (10 atoms, 3×3×3 k-mesh, light settings): 4.1 min (bands at 18 k-points) and 6.0 min (bands at 12 k-points) on 16 vCPUs.", "BoltzTraP2, band interpolation and Boltzmann transport (10 atoms, 12 bands, 169 irreducible k-points): 8 s on 4 vCPUs (Intel Xeon).", "BoltzTraP2, band interpolation and search for valleys (10 atoms, 12 bands, 169 irreducible k-points): 4 s on 4 vCPUs (Intel Xeon).", "Together these used 3.2 vCPU-hours."]}}